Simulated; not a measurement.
{"formula": "Cs2GeSe4", "space_group": "C2/m", "property": "Bader charges", "method": {"name": "r²SCAN+rVV10, with Bader's analysis of the density", "program": "our DFT code", "known_error": "In our tests on over 100 crystals, our DFT code's and VASP's mean charges of an element differed by 0.01 e in the median, and by about 0.3 e at most, in perchlorates, where our DFT code's match a calculation with all the electrons."}, "notes": ["Sites are numbered by element in the order of the structure's list, and are given only where an element's atoms differ by 0.05 e or more.", "A Bader charge is not an oxidation state: in a salt it's usually smaller, and in an alloy it also counts how the atoms share the space.", "Our own script averages the atoms' charges, and gives any maximum of the density on a bond between two like atoms of a non-metal or metalloid to those atoms.", "The remaining notes are on the crystal's structure and ground state.", "The gap in r²SCAN+rVV10 is typically 20 to 30% too narrow, by our tests."], "caution": "The crystal's structure or ground state is in some doubt; see the notes after the results.", "structure": {"cell": {"a": 15.293, "b": 7.615, "c": 10.082, "beta": 121.8}, "sites": [["Cs", "4i", 0.0897, 0, 0.3555], ["Cs", "4i", 0.3407, 0, 0.2157], ["Ge", "4i", 0.3415, 0, 0.7966], ["Se", "4i", 0.182, 0, 0.7689], ["Se", "4i", 0.3736, 0, 0.5995], ["Se", "8j", 0.0863, 0.2489, 0.0319]], "relaxed_in": "r²SCAN+rVV10", "starting_structure": "a calculated one from the Materials Project"}, "values": {"mean_charges_e": {"Cs": 0.81, "Ge": 1.02, "Se": -0.66}, "charges_of_unlike_sites_e": {"Se1": -0.9, "Se2": -0.9, "Se3": -0.42}, "mean_basin_volumes_Å3": {"Cs": 39.3, "Ge": 15.9, "Se": 38.0}}, "ground_state": {"method": "r²SCAN+rVV10", "program": "our DFT code", "energy_above_hull_meV_per_atom": 0, "magnetic_order": "none"}, "notes_on_the_results": {"notes": ["The remaining notes are on the crystal's structure and ground state.", "Learned potentials relaxed some other structures of this formula and put them higher, and DFT didn't calculate them, so one may still be lower."]}, "run_times": {"this_property": ["Our DFT code, r²SCAN+rVV10 single point with Bader charges (14 atoms, 96 k-points): 20 s on 16 vCPUs (AMD EPYC)."]}}